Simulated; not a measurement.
{"formula": "LuCu2In", "space_group": "Fm-3m", "property": "optical response and colour of a metal", "method": {"name": "r²SCAN", "program": "our DFT code", "known_error": "In our tests on 21 metals, its reflectance near 633 nm missed the measured one by 4 percentage points in the median, but by 19 to 28 in copper, TiN and AuAl₂, and in an earlier test by 38 in VN."}, "notes": ["The spectrum is that of independent particles, without local fields or spin–orbit coupling. The free electrons' damping isn't calculated, but taken as 0.1 eV. The transitions between bands are smeared by 0.1 eV, and their lifetimes, which would smooth peaks and dips, are left out.", "A reflectance is a flat surface's at normal incidence, and the colour is that of its mirror reflection in daylight. They and ε are means over polarisations. The film is free-standing and has that mean ε, and the sunlight is AM1.5G. The sphere is far smaller than the wavelength, and a value for a range is a mean over photon energy. The dip is the lowest clear local minimum from 390 to 750 nm, and its place is only rough.", "r²SCAN puts the filled d bands of Cu too high, so any transitions from them begin too low, in a true metal by some tenths of an eV.", "The lowest plasmon is taken as the first energy at which ε₁ rises through zero with an ε₂ under 2, or under 5 if that zero is sharp. The strongest peak of energy loss can lie far higher. Over 8 eV ε₁ often grazes zero, so the plasmon can be many eV wide, and another zero could have counted. Its energy hasn't been tested against measurement."], "structure": {"cell": {"a": 6.492}, "sites": [["Lu", "4a", 0, 0, 0], ["Cu", "8c", 0.25, 0.25, 0.25], ["In", "4b", 0.5, 0.5, 0.5]], "relaxed_in": "r²SCAN", "starting_structure": "a measured one from the Crystallography Open Database"}, "values": {"unscreened_plasma_energy_of_free_electrons_eV": 5.3, "lowest_plasmon_eV": 13.76, "interband_onset_eV": null, "reflectance_percent": {"450 nm": 40, "550 nm": 55, "633 nm": 53, "650 nm": 54}, "permittivity_at_633_nm": {"ε1": -1.3, "ε2": 18}, "dip_in_reflectance": {"wavelength_nm": 450, "reflectance_percent": 40}, "interband_ε2": {"0.5 eV": 20, "0.75 eV": 13, "1 eV": 21, "1.25 eV": 26, "1.5 eV": 23, "2 eV": 17, "3 eV": 15, "5 eV": 9.1}, "plasmonic_quality_−ε1/ε2_at_633_nm": 0.07, "colour_CIELAB": {"L*": 78, "a*": -4, "b*": 10, "C*": 11}, "sunlight_absorbed_by_an_opaque_piece_percent": 43, "daylight_through_a_10_nm_film_percent": 27, "absorption_of_a_small_sphere_in_water_um2_per_um3": {"400 to 700 nm": 17, "700 to 1350 nm": 6.1}, "mean_interband_ε2_from_800_to_2500_nm": 20}, "ground_state": {"method": "r²SCAN", "program": "our DFT code", "energy_above_hull_meV_per_atom": 39, "magnetic_order": "none"}, "notes_on_the_results": {"notes": ["The mean ε₁ first rises through zero at 0.99 eV, but with an ε₂ of 23 that is too damped to count as a plasmon. The lowest zero that is sharp, or has little loss, is the plasmon at 13.76 eV.", "Up to 8 eV, the mean ε₂ of the transitions between bands has local peaks of 26 at 1.2 eV and 15 at 3.0 eV. It is already over 1 at 0.3 eV, the lowest energy that is looked at, so no onset is given. A clear window, in which it stays under 1 just above the plasmon, is looked for only where the plasmon lies under 5 eV.", "Between 0.5 and 5 eV, a small sphere of it in water absorbs with its most prominent peak at 2.64 eV, where its cross-section for each volume is 25 μm² per μm³ and ε is −0.46 + 10i. By 5 eV that cross-section has risen further, to 58. The sphere's plasmon needs ε₁ near −3.5 and a small ε₂.", "The remaining notes are on the crystal's structure and ground state.", "An estimate puts this formula's other structure higher. It rests on a stored DFT result in VASP's r²SCAN, shifted by a fit to the scale of our DFT code's r²SCAN. Only the shift depends on a structure that a learned potential relaxed."]}, "run_times": {"this_property": ["Our DFT code, r²SCAN single point with independent-particle optics (4 atoms, 1,024 k-points, 26 empty bands): 4.6 min on 4 vCPUs (Intel Xeon)."]}}